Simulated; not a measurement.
{"formula": "PtRhSnO6", "space_group": "P4_2nm", "property": "electric field gradients and quadrupole couplings", "method": {"name": "r²SCAN", "program": "dft", "known_error": "In our tests on 74 crystals, none a known magnet or with a U, 83 quadrupole couplings lay typically 10% from the measured ones, but small ones can be far off, and in four salts with nearly degenerate d orbitals Fe's Mössbauer splittings were mostly 1.6 to 3 times too large."}, "notes": ["The gradients are for atoms at rest. Vzz is the tensor's principal value of largest size. A coupling is the size of eQVzz/h, for the isotope's tabulated quadrupole moment Q (Stone, IAEA, INDC(NDS)-0833, 2021). A site's number counts its element's sites in the structure's order.", "Spin–orbit coupling is left out, which can move the gradients at and beside Pt and Sn. In our tests it moved some heavy elements' by next to nothing, and Bi's in Bi₂Se₃ by over half.", "The gradients are those of the magnetic state, whose order, uneven filling of the orbitals or slight distortion can give a site a gradient or an asymmetry that the structure's symmetry forbids. Where it makes a site's atoms differ, the largest is given. An NQR line leaves out the hyperfine field of that order, which would split it.", "The remaining notes are on the crystal's structure and ground state.", "The magnetic orders were compared without spin–orbit coupling, which is strong on Rh, and can change which is lowest.", "r²SCAN can choose the wrong magnetic order, or give one to a crystal that really has none."], "caution": "The crystal's structure or ground state is in some doubt; see the notes after the results.", "values": {"sites": {"Pt": {"Vzz_1e21_V_per_m2": null}, "Rh": {"Vzz_1e21_V_per_m2": -9.62, "asymmetry": 0.44}, "Sn": {"Vzz_1e21_V_per_m2": 7.87, "asymmetry": 0.37}, "O1": {"Vzz_1e21_V_per_m2": -13.8, "asymmetry": 0.38, "Vzz_axis": "at right angles to c", "isotope": "17O", "quadrupole_coupling_size_MHz": 8.52, "highest_NQR_line_MHz": 2.49}, "O2": {"Vzz_1e21_V_per_m2": -14.5, "asymmetry": 0.5, "Vzz_axis": "at right angles to c", "isotope": "17O", "quadrupole_coupling_size_MHz": 8.95, "highest_NQR_line_MHz": 2.57}, "O3": {"Vzz_1e21_V_per_m2": -12.6, "asymmetry": 0.54, "Vzz_axis": "at right angles to c", "isotope": "17O", "quadrupole_coupling_size_MHz": 7.78, "highest_NQR_line_MHz": 2.22}}}, "structure": {"cell": {"a": 4.592, "c": 9.511}, "sites": [["Pt", "2a", 0, 0, 0], ["Rh", "2a", 0, 0, 0.3359], ["Sn", "2a", 0, 0, 0.6669], ["O", "4c", 0.1866, 0.1866, 0.1681], ["O", "4c", 0.1942, 0.1942, 0.4991], ["O", "4c", 0.1967, 0.1967, 0.8362]], "relaxed_in": "r²SCAN", "starting_structure": "a calculated one from the Alexandria database"}, "ground_state": {"method": "r²SCAN", "program": "dft", "energy_above_hull_meV_per_atom": 48, "magnetic_order": "antiferromagnetic", "kind_of_order_is_decided_in_this_method": false}, "notes_on_the_results": {"notes": ["In 10²¹ V/m², Vzz comes out as −8.52 (asymmetry 0.25) at Pt. That isn't given as a value, since it's what is left of large parts that cancel, on which our codes have disagreed.", "By Löwdin's projections, O1's p orbital along the axis of Vzz holds 1.87 electrons, and the two across it 1.55 each on average; O2's p orbital along the axis of Vzz holds 1.88 electrons, and the two across it 1.55 each on average; O3's p orbital along the axis of Vzz holds 1.83 electrons, and the two across it 1.55 each on average. These counts move charge from anions to cations, so they compare only between sites with like neighbours, and to about 0.03 electron. In our tests such counts followed large changes of a gradient, but not always those of about 10%.", "The remaining notes are on the crystal's structure and ground state.", "The magnetic order is undecided, since the lowest states are too close to rank with confidence.", "The gap depends on the order: in r²SCAN and on the same k-points, another state, with a net moment of 1.0 μB per formula unit, has a gap that is 0.12 eV narrower.", "The ground state's band edges weren't searched for again with spin–orbit coupling, so its gap with that may be too wide.", "Without a U, the gap in r²SCAN of a compound with moments on an open d shell can be several times too narrow."]}, "run_times": {"this_property": ["r²SCAN single point with electric field gradients (36 atoms, 100 k-points, spin-polarised): 35 s on 16 vCPUs (AMD EPYC).", "r²SCAN single point (36 atoms, 100 k-points, spin-polarised): 43 s on 16 vCPUs (AMD EPYC).", "Together these used 21 vCPU-minutes."]}}